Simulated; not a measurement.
{"formula": "Sc3SnS6", "space_group": "R-3", "property": "lattice thermal conductivity", "of": {"temperature_K": 300}, "method": {"name": "the phonons' Boltzmann equation with three-phonon, four-phonon and isotope scattering, and wave-like tunnelling between branches, on forces from r²SCAN", "program": "The DFT code, phono3py 4.13 and FourPhonon 1.3, with our own scripts for the force constants", "known_error": "In our test of r²SCAN near 300 K on 44 crystals that are bonded in three dimensions, it lay typically 13% above single crystals' measured values and 50% above polycrystals', and one in ten was off by a factor of 2."}, "notes": ["The crystal is taken as perfectly ordered, and any mixing of its elements on one kind of site, as in a solid solution, would usually lower the conductivity, and greatly if their masses differ widely.", "The conductivity is a mean over directions, for the perfect lattice as it is at 0 K, whether or not that survives to this temperature.", "The force constants were fitted to the forces in 70 randomly displaced supercells, with Born charges found by perturbation theory with r²SCAN.", "The strongest bonds set the cubic forces' share, which says little of a loosely held atom.", "The carriers' medians are weighted by the heat that each mode carries, and that of the free path needn't be the product of the other two. These medians follow whichever modes still carry the heat, so more scattering can raise them.", "Branches are counted from the lowest at each wavevector.", "The phonons' mesh has 375 wavevectors, and a listed mode's share of the heat is that of all its equivalent wavevectors together. The modes nearest Γ also stand for the longer waves that the mesh misses, so their shares, and those of the lowest frequencies, depend on the mesh.", "Tunnelling between branches is in the conductivity, and is left out of the shares of the heat and of the medians.", "An element's sites are numbered in the order in which the structure lists them.", "Wavevectors q are in the reciprocal axes of the conventional cell.", "The values leave out spin–orbit coupling."], "caution": "The crystal's structure or ground state is in some doubt; see the notes after the results.", "structure": {"cell": {"a": 10.89, "c": 13.072}, "sites": [["Sc", "18f", 0.0519, 0.269, 0.2084], ["Sn", "3a", 0, 0, 0], ["Sn", "3b", 0, 0, 0.5], ["S", "18f", 0.0163, 0.2283, 0.3982], ["S", "18f", 0.0321, 0.1905, 0.8737]], "relaxed_in": "r²SCAN", "starting_structure": "a calculated one from the Alexandria database"}, "values": {"conductivity_W_per_m_K": 3.6, "conductivity_by_axis_W_per_m_K": {"a": 3.6, "b": 3.6, "c": 3.6}, "isotopically_pure_conductivity_W_per_m_K": 3.6, "conductivity_in_100_nm_grains_W_per_m_K": 2.2, "conductivity_by_axis_within_one_100_nm_grain_W_per_m_K": {"a": 2.1, "b": 2.1, "c": 2.3}, "frequency_below_which_heat_is_carried_in_100_nm_grains_cm-1": {"50%": 54, "90%": 185}, "percent_of_heat_by_the_lowest_three_branches_in_100_nm_grains": 59, "lattice_thermal_diffusivity_mm2_per_s": 2.2, "isochoric_heat_capacity_MJ_per_m3_K": 1.68, "heat_carriers": {"median_free_path_nm": 73, "median_speed_km_per_s": 2.8, "median_lifetime_ps": 19, "percent_of_heat_capacity_that_carries_half_the_heat": 0.4}, "frequency_below_which_heat_is_carried_cm-1": {"50%": 41, "90%": 137}, "percent_of_heat_by_frequency_cm-1": {"0 to 20": 9, "20 to 40": 40, "40 to 60": 22, "60 to 80": 8, "80 to 100": 4, "100 to 120": 3, "120 to 140": 4, "140 to 160": 2, "160 to 180": 1, "180 to 200": 1, "over 200": 5}, "percent_of_heat_by_branch": {"1": 21, "2": 33, "3": 20, "4": 4, "5": 1, "6": 2, "7 to 60": 17}, "modes_that_carry_the_most_heat": [{"branch": 2, "at": "q = (1/5, 0, 0)", "equivalent_wavevectors": 6, "frequency_cm-1": 23, "speed_km_per_s": 3.2, "lifetime_ps": 100, "percent_of_heat": 9.7}, {"branch": 3, "at": "q = (1/5, 0, 0)", "equivalent_wavevectors": 6, "frequency_cm-1": 40, "speed_km_per_s": 5.4, "lifetime_ps": 28, "percent_of_heat": 7.4}, {"branch": 1, "at": "q = (1/5, 0, 0)", "equivalent_wavevectors": 6, "frequency_cm-1": 20, "speed_km_per_s": 2.8, "lifetime_ps": 57, "percent_of_heat": 4.1}, {"branch": 3, "at": "q = (0, 1/5, 1/5)", "equivalent_wavevectors": 6, "frequency_cm-1": 51, "speed_km_per_s": 5.4, "lifetime_ps": 19, "percent_of_heat": 3.9}, {"branch": 3, "at": "q = (1/5, 0, 1/5)", "equivalent_wavevectors": 6, "frequency_cm-1": 49, "speed_km_per_s": 5.3, "lifetime_ps": 17, "percent_of_heat": 3.4}, {"branch": 2, "at": "q = (1/5, 0, 1/5)", "equivalent_wavevectors": 6, "frequency_cm-1": 27, "speed_km_per_s": 3.1, "lifetime_ps": 49, "percent_of_heat": 3.3}, {"branch": 2, "at": "q = (0, 0, 1/5)", "equivalent_wavevectors": 2, "frequency_cm-1": 15, "speed_km_per_s": 2.8, "lifetime_ps": 150, "percent_of_heat": 2.6}, {"branch": 1, "at": "q = (0, 0, 1/5)", "equivalent_wavevectors": 2, "frequency_cm-1": 15, "speed_km_per_s": 2.8, "lifetime_ps": 150, "percent_of_heat": 2.6}], "heat_capacity_weighted_anharmonic_linewidth_percent_of_frequency": 1.7, "cubic_forces_at_classical_thermal_displacements_percent_of_harmonic": 18, "four_phonon_percent_of_heat_carrying_phonons_scattering": 4, "tunnelling_percent_of_conductivity": 9}, "ground_state": {"method": "r²SCAN", "program": "dft", "energy_above_hull_meV_per_atom": 108, "magnetic_order": "none"}, "notes_on_the_results": {"notes": ["The conductivity would be 4% higher without four-phonon scattering, and unchanged in the relaxation-time approximation.", "Our own correction for the longest sound waves, which phono3py's mesh samples poorly, gives 17% of the conductivity.", "The grains' walls are taken to scatter every phonon. The conductivity in grains includes 0.34 W/(m K) of tunnelling, which was calculated again with the walls' scattering added to the modes' widths. The values by axis within one grain include tunnelling.", "Tunnelling isn't calculated again for the mean values without four-phonon scattering and with one isotope of each element, but is held at 0.34 W/(m K).", "By the fitted force constants, the lowest optical mode at Γ is 71 cm⁻¹, with 63% of its kinetic energy on Sn (52% on Sn2 and 11% on Sn1) and 27% on S (16% on S1 and 12% on S2); and the lowest mode of the waves that double the cell, at q = (1/2, 0, 1/2), is 53 cm⁻¹, with 55% of its kinetic energy on Sn (55% on Sn2), 29% on S (24% on S1) and 17% on Sc. A mode can be low because its atoms are heavy, so these shares needn't show which atom is held most loosely.", "A separate calculation of its harmonic spectrum, by frozen waves, found no imaginary mode at its own wavevectors.", "The remaining notes are on the crystal's structure and ground state.", "In r²SCAN, a gap as narrow as this crystal's is often half the real one, or less."]}, "run_times": {"this_property": ["Drawing of randomly displaced supercells: 2 s on 4 vCPUs (AMD EPYC).", "r²SCAN single point, 74 runs: from 18 s (60 atoms, 18 k-points) to 2.5 min (100 atoms, 16 k-points) on 16 vCPUs, summing to 95 min.", "r²SCAN DFPT permittivity and Born charges with their ground state (20 atoms, 108 k-points, further k-points of its own for the field's response): 3.2 min on 16 vCPUs (Intel Xeon).", "phono3py and FourPhonon, phonon Boltzmann transport with three-phonon scattering and randomly sampled four-phonon processes, after a fit of force constants to given forces (20 atoms, 375 three-phonon q-points): 5.0 min on 16 vCPUs (AMD EPYC).", "Together these used 27 vCPU-hours."]}}